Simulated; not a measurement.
{"material": "amorphous SiO₂/largely crystalline HfO₂ with an oxide layer of 50% Lu and 50% Pa", "family": "dipole layers between amorphous silica and largely crystalline hafnia", "design": {"dopant": "Lu", "codopant": "Pa", "share": 50}, "added_cations_1e14_per_cm2": {"Lu": 3.63, "Pa": 3.63}, "method": "Learned potentials made this structure. NEP89 quenched the two films, and PET-MAD relaxed them, and then, with every mass set to 25 u, melted the middle of the stack at 5000 K, held it at 3200 K for 4.5 ps, cooled it to 1400 K in 9 ps and then to 100 K, and relaxed it. r²SCAN at 500 eV (PAW, Γ point, dipole correction) then relaxed it for up to 12 steps, towards 0.12 eV/Å. Atoms tagged 0 stayed where the potentials put them, and those tagged 2 moved as one body. The undoped stacks' and crystalline oxides' values were calculated beforehand in the DFT code, with the same PAW files. A threshold shift is the vacuum step of a blank, which is the same stack with a layer of HfO₂, less this stack's.", "check_against_measurements": "This method missed its check: for six elements, differences between mean shifts were 0.32 V off, where 0.25 was allowed and predicting no change gives 0.44. That supports a large change's direction, and not its size. The other quantities are unchecked. No measured shift was compared for Lu. No measured shift was compared for Pa.", "limits": "There is no silicon channel, gate metal or fixed charge, and the layer was put at the interface by hand. The potentials have no explicit long-range electrostatics. PET-MAD's energies favour large dipoles more than r²SCAN's do, so it probably exaggerates differences between layers. The slab's free faces can set its gap. The melt's height is fixed by an assumed volume for each oxide, which the added thickness mostly repeats.", "note": "This is one small glass. Its step scatters from glass to glass by 0.6 to 1.2 V, depending on the layer, so only the mean of many is a prediction. A state's shares are as the DFT code divides it among the atoms, and another division would give other shares.", "zero_of_the_shifts": "The blank only adds HfO₂ to HfO₂, which should shift nothing, yet its vacuum step lies 0.26 ± 0.05 V from that of the stack with no layer, for an unknown cause. So the zero of these shifts is unsure by about that much, and those from the blank were mostly more negative than the measured ones.", "threshold_shift_of_all_cells_V": {"mean": 0.011, "standard_error": 0.061, "cells": 128, "mean_from_the_stack_with_no_layer": 0.276}, "r2SCAN": {"vacuum_step_hafnia_less_silica_eV": -2.509, "slab_gap_eV": 2.02, "highest_filled_state_shares": {"O": 0.9, "Si": 0.03, "Hf": 0.0, "Lu": 0.07, "Pa": 0.0}, "lowest_empty_state_shares": {"O": 0.1, "Si": 0.0, "Hf": 0.01, "Lu": 0.0, "Pa": 0.89}, "threshold_shift_V": 0.732, "largest_force_left_eV_per_angstrom": 0.087, "dopants": {"Lu": {"effective_coordination_number": 4.05, "oxygen_bond_angstrom": 2.139, "share_of_its_oxygens_on_Si": 0.94, "share_of_its_oxygens_on_Hf": 0.19}, "Pa": {"effective_coordination_number": 7.0, "oxygen_bond_angstrom": 2.26, "share_of_its_oxygens_on_Si": 0.17, "share_of_its_oxygens_on_Hf": 0.88}}, "Si_O_Si_bridges": 38, "oxygens_on_one_Si": 20, "O_O_bonds": 0}, "structure_from_the_learned_potentials": {"cell_angstrom": [10.5, 10.5, 30.0], "elements": "O O Si O Si Si Si O O O O Si O O O O O O O Si O Si O Si O Si Si O O Si O Si O O O O O Si O O Si O Si Si O O Si O O O O Si Si O O O Si O Si O O O O O O O O Si O Si Si O O O O O Hf O O Hf Hf Hf O O Hf O O O O O Hf O O Hf Hf Hf Hf O O O O O Hf O Hf O O O Hf O O O O O O O Hf Hf Hf Hf Hf O Hf Hf O O O O O O Hf O O Hf O O O Hf O O Hf O O O O O O O O O O O O O Lu Lu Pa O Pa Lu O Pa O O Lu O Pa O", "tags": "101011100100100101101010100100100100001110111010000001001110011101100010112121111111211222211212121111211221211222221111112121111111211112211111111111111111111111111111", "positions_angstrom": [[5.457, 0.382, 14.812], [4.858, 1.587, 7.771], [4.8, 6.619, 9.706], [4.294, 5.002, 6.849], [8.49, 10.045, 13.431], [5.653, 0.686, 13.184], [3.288, 5.089, 11.77], [9.667, 4.363, 6.254], [8.791, 8.791, 8.397], [4.391, 8.346, 15.027], [9.619, 6.216, 7.917], [8.195, 3.984, 6.874], [3.615, 5.605, 10.282], [8.882, 0.385, 5.302], [7.023, 5.058, 6.518], [0.46, 3.262, 13.552], [2.601, 3.229, 6.038], [2.81, 10.454, 15.323], [9.064, 0.602, 9.885], [2.325, 1.642, 6.138], [2.334, 3.757, 11.758], [7.65, 1.052, 6.148], [4.466, 10.224, 17.062], [9.894, 7.629, 8.653], [7.218, 9.326, 16.211], [5.708, 5.776, 7.106], [1.197, 8.036, 6.378], [2.664, 6.26, 12.732], [0.794, 8.129, 7.975], [0.125, 5.529, 6.823], [5.426, 7.27, 11.04], [8.999, 10.402, 8.403], [2.305, 1.253, 7.742], [7.276, 0.512, 12.99], [0.942, 1.291, 5.396], [7.701, 0.554, 7.7], [5.988, 5.991, 8.694], [3.509, 1.893, 8.648], [8.153, 6.467, 11.958], [7.021, 6.658, 15.363], [5.984, 3.677, 12.693], [0.524, 9.231, 5.525], [7.885, 8.034, 15.48], [4.332, 9.884, 15.466], [9.693, 10.214, 12.323], [8.339, 3.732, 8.471], [1.544, 7.275, 13.374], [3.242, 3.494, 8.658], [4.696, 9.592, 7.214], [5.389, 7.23, 6.444], [7.774, 2.646, 6.095], [4.857, 0.524, 6.513], [4.173, 8.086, 7.122], [1.914, 1.232, 12.713], [3.883, 7.493, 8.616], [3.593, 0.827, 5.53], [1.254, 2.676, 12.276], [1.765, 1.057, 20.684], [9.686, 6.359, 11.493], [1.544, 5.079, 7.483], [6.196, 0.616, 5.615], [1.025, 10.141, 10.445], [3.556, 1.253, 10.096], [10.002, 7.395, 10.253], [0.556, 6.672, 5.757], [0.108, 6.834, 12.786], [0.053, 2.093, 11.232], [10.387, 0.167, 5.882], [2.803, 8.039, 6.261], [2.924, 4.26, 7.253], [10.291, 0.438, 10.948], [10.269, 0.291, 7.493], [4.916, 2.653, 21.369], [8.451, 1.042, 21.818], [6.021, 4.511, 22.874], [4.665, 7.496, 17.752], [1.746, 6.257, 23.851], [4.842, 6.258, 21.948], [1.068, 4.433, 16.437], [1.677, 6.334, 19.94], [10.404, 3.171, 15.4], [2.44, 0.992, 17.193], [9.392, 7.817, 16.024], [8.412, 8.048, 21.864], [9.432, 1.008, 23.629], [1.622, 2.558, 18.268], [2.941, 8.118, 20.066], [6.02, 1.01, 22.881], [8.218, 2.758, 23.975], [3.076, 8.009, 23.812], [6.909, 6.263, 22.256], [7.474, 4.76, 18.071], [8.443, 2.75, 15.252], [1.747, 9.754, 23.854], [3.997, 8.015, 21.99], [6.91, 2.759, 22.256], [1.247, 2.968, 20.178], [8.216, 6.253, 23.971], [7.323, 2.806, 20.126], [9.798, 6.211, 18.477], [0.36, 7.815, 20.407], [0.294, 4.853, 20.399], [9.433, 4.509, 23.616], [7.339, 7.78, 18.267], [5.99, 6.193, 18.781], [3.072, 1.006, 23.802], [10.495, 2.75, 22.912], [9.888, 10.028, 19.613], [6.91, 9.76, 22.259], [8.442, 4.407, 21.84], [2.418, 6.194, 21.864], [8.215, 9.754, 23.982], [10.494, 6.256, 22.915], [10.494, 9.754, 22.924], [6.019, 8.01, 22.883], [0.707, 4.504, 24.688], [4.08, 4.467, 21.961], [3.746, 1.02, 21.778], [3.365, 7.062, 16.242], [8.849, 4.505, 19.775], [2.842, 4.231, 17.46], [3.533, 5.265, 15.786], [9.432, 8.009, 23.624], [0.093, 6.315, 16.616], [3.074, 4.51, 23.8], [1.856, 8.838, 13.058], [3.848, 2.48, 17.214], [5.546, 7.746, 20.148], [4.887, 9.814, 21.459], [9.011, 1.172, 17.603], [7.356, 4.525, 15.854], [2.463, 9.645, 22.0], [0.706, 1.009, 24.698], [8.466, 1.024, 19.617], [1.967, 9.943, 18.289], [6.636, 0.924, 18.417], [9.294, 5.016, 15.771], [1.746, 2.756, 23.849], [0.705, 8.003, 24.696], [9.783, 2.637, 19.767], [1.387, 9.643, 20.147], [2.722, 4.493, 19.583], [7.294, 9.815, 20.216], [2.48, 2.989, 21.94], [1.961, 6.493, 17.773], [6.408, 2.855, 16.651], [9.285, 0.076, 14.738], [7.875, 8.558, 13.825], [0.939, 1.513, 15.853], [4.852, 4.781, 17.78], [4.223, 0.852, 19.561], [7.017, 3.524, 11.506], [5.444, 4.712, 20.108], [10.008, 4.858, 11.043], [6.42, 6.733, 12.857], [0.98, 10.476, 14.203], [7.518, 0.962, 16.281], [4.767, 4.77, 12.417], [8.806, 8.046, 19.606], [2.938, 10.278, 11.351], [4.759, 10.167, 12.408], [5.534, 2.913, 18.765], [1.518, 7.157, 15.064], [5.313, 2.26, 13.08], [8.745, 3.39, 10.398], [6.635, 4.522, 13.944], [5.044, 9.423, 19.057], [7.651, 6.166, 20.29]]}, "structure_after_r2SCAN": {"cell_angstrom": [10.5, 10.5, 30.0], "elements": "O O Si O Si Si Si O O O O Si O O O O O O O Si O Si O Si O Si Si O O Si O Si O O O O O Si O O Si O Si Si O O Si O O O O Si Si O O O Si O Si O O O O O O O O Si O Si Si O O O O O Hf O O Hf Hf Hf O O Hf O O O O O Hf O O Hf Hf Hf Hf O O O O O Hf O Hf O O O Hf O O O O O O O Hf Hf Hf Hf Hf O Hf Hf O O O O O O Hf O O Hf O O O Hf O O Hf O O O O O O O O O O O O O Lu Lu Pa O Pa Lu O Pa O O Lu O Pa O", "tags": "101011100100100101101010100100100100001110111010000001001110011101100010112121111111211222211212121111211221211222221111112121111111211112211111111111111111111111111111", "positions_angstrom": [[5.866, 0.284, 14.489], [4.858, 1.587, 7.771], [4.805, 6.609, 9.67], [4.294, 5.002, 6.849], [8.783, 10.016, 13.205], [5.975, 0.67, 12.864], [3.397, 4.97, 11.646], [9.667, 4.363, 6.254], [8.791, 8.791, 8.397], [4.858, 8.23, 14.657], [9.619, 6.216, 7.917], [8.195, 3.984, 6.874], [3.64, 5.566, 10.184], [8.882, 0.385, 5.302], [7.023, 5.058, 6.518], [0.702, 2.931, 13.563], [2.601, 3.229, 6.038], [3.222, 10.279, 15.014], [9.193, 0.585, 9.878], [2.325, 1.642, 6.138], [2.478, 3.637, 11.694], [7.65, 1.052, 6.148], [4.918, 10.139, 16.714], [9.894, 7.629, 8.653], [7.562, 9.349, 16.044], [5.708, 5.776, 7.106], [1.197, 8.036, 6.378], [2.782, 6.111, 12.63], [0.794, 8.129, 7.975], [0.125, 5.529, 6.823], [5.392, 7.302, 11.0], [8.999, 10.402, 8.403], [2.305, 1.253, 7.742], [7.603, 0.486, 12.668], [0.942, 1.291, 5.396], [7.701, 0.554, 7.7], [5.988, 5.991, 8.694], [3.509, 1.893, 8.648], [8.212, 6.487, 11.94], [7.358, 6.642, 15.26], [6.162, 3.676, 12.524], [0.524, 9.231, 5.525], [8.21, 8.029, 15.314], [4.754, 9.772, 15.116], [10.035, 10.084, 12.175], [8.339, 3.732, 8.471], [1.72, 7.2, 13.174], [3.242, 3.494, 8.658], [4.696, 9.592, 7.214], [5.389, 7.23, 6.444], [7.774, 2.646, 6.095], [4.857, 0.524, 6.513], [4.173, 8.086, 7.122], [2.197, 1.05, 12.55], [3.883, 7.493, 8.616], [3.593, 0.827, 5.53], [1.488, 2.492, 12.224], [2.253, 0.992, 20.257], [9.739, 6.347, 11.461], [1.544, 5.079, 7.483], [6.196, 0.616, 5.615], [1.236, 10.08, 10.205], [3.62, 1.262, 10.09], [10.036, 7.413, 10.249], [0.556, 6.672, 5.757], [0.217, 6.824, 12.733], [0.302, 1.997, 11.142], [10.387, 0.167, 5.882], [2.803, 8.039, 6.261], [2.924, 4.26, 7.253], [10.54, 0.371, 10.791], [10.269, 0.291, 7.493], [5.379, 2.613, 20.957], [8.914, 0.995, 21.392], [6.479, 4.473, 22.474], [5.068, 7.472, 17.41], [2.204, 6.219, 23.451], [5.281, 6.228, 21.702], [1.406, 4.308, 16.11], [2.091, 6.274, 19.58], [10.626, 2.886, 15.431], [2.918, 0.896, 16.888], [9.719, 7.774, 15.848], [8.873, 8.02, 21.457], [9.889, 0.97, 23.228], [2.037, 2.482, 17.922], [3.312, 8.015, 19.709], [6.477, 0.972, 22.481], [8.675, 2.72, 23.575], [3.534, 7.971, 23.412], [7.367, 6.225, 21.856], [7.842, 4.723, 17.758], [8.63, 2.741, 14.816], [2.204, 9.716, 23.454], [4.454, 7.984, 21.545], [7.367, 2.722, 21.856], [1.704, 2.922, 19.818], [8.673, 6.215, 23.571], [7.754, 2.758, 19.73], [10.184, 6.172, 18.174], [0.76, 7.788, 20.037], [0.716, 4.795, 20.034], [9.891, 4.471, 23.216], [7.629, 7.846, 18.001], [6.368, 6.111, 18.423], [3.53, 0.968, 23.402], [10.952, 2.713, 22.512], [10.335, 10.008, 19.107], [7.367, 9.722, 21.859], [8.878, 4.374, 21.448], [2.868, 6.102, 21.474], [8.672, 9.716, 23.582], [10.952, 6.218, 22.515], [10.951, 9.716, 22.524], [6.476, 7.972, 22.483], [1.164, 4.466, 24.288], [4.529, 4.45, 21.568], [4.196, 0.971, 21.373], [3.697, 7.076, 15.948], [9.272, 4.46, 19.403], [3.221, 4.189, 17.071], [3.897, 5.309, 15.444], [9.889, 7.971, 23.224], [0.437, 6.195, 16.274], [3.532, 4.472, 23.4], [2.126, 8.719, 12.801], [4.249, 2.46, 16.846], [5.92, 7.659, 19.806], [5.372, 9.797, 20.95], [9.449, 1.621, 17.079], [7.655, 4.494, 15.572], [2.954, 9.623, 21.61], [1.164, 0.971, 24.298], [8.979, 1.035, 19.179], [2.387, 9.806, 17.898], [7.171, 0.822, 18.02], [9.609, 4.88, 15.591], [2.203, 2.718, 23.449], [1.163, 7.965, 24.296], [10.236, 2.596, 19.44], [1.847, 9.571, 19.751], [3.155, 4.421, 19.215], [7.794, 9.747, 19.815], [2.951, 2.916, 21.554], [2.335, 6.386, 17.446], [6.725, 2.8, 16.4], [9.53, 0.115, 14.532], [8.16, 8.572, 13.686], [1.36, 1.293, 15.665], [5.238, 4.716, 17.443], [4.734, 0.93, 19.077], [7.216, 3.484, 11.379], [5.849, 4.713, 19.79], [10.089, 4.851, 11.029], [6.437, 6.77, 12.786], [1.288, 10.344, 14.019], [7.815, 1.022, 15.883], [4.904, 4.684, 12.218], [9.264, 7.998, 19.236], [3.166, 10.053, 11.114], [5.064, 10.152, 12.116], [5.866, 2.815, 18.479], [1.794, 7.17, 14.867], [5.58, 2.226, 12.944], [8.956, 3.287, 10.32], [6.744, 4.581, 13.77], [5.798, 9.346, 18.585], [8.107, 6.157, 19.901]]}, "run_times": ["melt and quench of 2 cells with the learned potential PET-MAD, 64 runs (168 atoms): 2,762 to 5,632 s each on 4 vCPUs (AMD EPYC, Intel Xeon).", "r²SCAN relaxation, 128 runs (168 atoms): 359 to 2,607 s each on 16 vCPUs (AMD EPYC, Intel Xeon).", "HSE06 single point, 4 runs (168 atoms): 468 to 1,078 s each on 16 vCPUs (AMD EPYC, Intel Xeon)."]}